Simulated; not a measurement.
{"formula": "YPuCl6", "space_group": "C2", "property": "refractive index and optical absorption", "method": {"name": "r²SCAN+rVV10 by independent particles, moved to HSE06's gap, without excitons, local fields, phonons or spin–orbit coupling", "program": "dft", "known_error": "We have no test on magnets, and in our tests on 54 other crystals with direct gaps over 1.2 eV, it missed the refractive index measured below the gap by 3% on average."}, "notes": ["Spin–orbit coupling, which is left out, splits a partly filled f shell, and may change the gap and this spectrum markedly.", "The onsets share the error of HSE06's gap. We have no test on such magnets, and in our tests on four magnetic dioxides of actinides HSE06 missed the measured gap by 0.3 eV on average.", "Coordinates of k are in the reciprocal axes of the conventional cell.", "The remaining notes are on the crystal's structure and ground state.", "A partly filled 5f shell has several states in r²SCAN, and a calculation can end in one that is up to 0.1 eV per atom above the lowest, with another gap and another ranking of the magnetic orders.", "r²SCAN puts the filled 5f levels of plutonium too high and the empty ones too low, so the real gap may be much wider than r²SCAN's, as it was by 1.5 to 2 eV in our tests of three dioxides.", "With spin–orbit coupling a gap in r²SCAN+rVV10 is usually too narrow, so it needn't be nearer the real one than the gap without.", "r²SCAN+rVV10 can choose the wrong magnetic order, or give one to a crystal that really has none."], "caution": "Some of these results are doubtful; see the notes after them.", "values": {"refractive_index_at_long_wavelengths": 1.69, "electronic_permittivity": 2.85, "refractive_index_at_589_nm": 1.71, "refractive_index_at_589_nm_by_polarisation": {"nearly perpendicular to the ab plane": 1.68, "at 8° from a": 1.72, "along b": 1.73}, "birefringence_at_long_wavelengths": 0.051, "birefringence_at_589_nm": 0.055, "abbe_number": 47, "onset_of_direct_absorption_at_1_per_μm_eV": 3.7, "onset_above_band_gap_eV": 0.14, "onset_of_direct_absorption_at_10_per_μm_eV": 6.0, "direct_absorption_at_589_nm_per_μm": 0, "efficiency_of_an_ideal_solar_cell_0.5_μm_thick_by_direct_absorption_percent": 0.3}, "structure": {"cell": {"a": 6.978, "b": 12.178, "c": 6.255, "beta": 111.86}, "sites": [["Y", "2a", 0, 0, 0], ["Pu", "2a", 0, 0.3317, 0], ["Cl", "4c", 0.2207, 0.1604, 0.2575], ["Cl", "4c", 0.2377, 0.9927, 0.7564], ["Cl", "4c", 0.2482, 0.3446, 0.7524]], "relaxed_in": "r²SCAN+rVV10", "starting_structure": "a calculated one from the Open Quantum Materials Database"}, "ground_state": {"method": "r²SCAN+rVV10", "program": "dft", "energy_above_hull_meV_per_atom": 66, "magnetic_order": "ferromagnetic", "kind_of_order_is_decided_in_this_method": false}, "notes_on_the_results": {"notes": ["Every transition is moved up by 2.49 eV, which makes the least direct gap 3.62 eV, as in HSE06. The band gap in HSE06 is 3.56 eV, and without phonons nothing is absorbed between the two.", "The transition across r²SCAN+rVV10's least direct gap, at the zone-boundary point k = (0, 1, 0.5), is forbidden or nearly so: its Kane energy 2|p|²/m is under 0.01 eV. No transition at that point up to 3.0 eV higher has a mean Kane energy of 1 eV.", "Some polarisation reaches 1 per μm at 3.67 eV, and each has done so by 4.37 eV. But they don't all reach it at once until 5.60 eV.", "Up to 11 eV, the mean ε₂, smoothed by 0.1 eV, has peaks of 1.1 at 6.5 eV and 3.6 at 8.7 eV.", "The shift exceeds the gap that it corrects, so the strength of the absorption near the edge is uncertain. Where that absorption is strong, the index is uncertain too, even at long wavelengths. In a magnet one shift for all transitions is crude, and those within an ion's own shell, which colour many such crystals, are missing. Local fields would lower the index and the absorption most for light polarised perpendicular to its layers. In our tests on four layered semiconductors, that index less the one within the layers was 0.2 to 0.6 too high, so a large birefringence may be half the real one, and a small one many times too small or of the wrong sign. With Pu, spin–orbit coupling could lower the edge by anything from almost nothing to about 1.2 eV, and no value from this spectrum is corrected for that. If p, d or f levels of Pu form a band edge, spin–orbit coupling mixes them, which can brighten a weak or forbidden transition, though not one that parity forbids, and can shrink the spread between polarisations. r²SCAN+rVV10 misplaces the f levels of Pu, so the transitions from or to them are unreliable.", "The remaining notes are on the crystal's structure and ground state.", "The ground state's moments on plutonium are the spins alone, without the orbital moments that spin–orbit coupling brings. The real moments on plutonium, and their order, may be quite different, or they may vanish.", "The magnetic order is undecided, since the lowest states are too close to rank with confidence."]}, "run_times": {"this_property": ["HSE06 single point with band energies, 2 runs (8 atoms, 36 k-points, bands at 8 k-points, spin-polarised): 6.1 to 7.3 min each on 16 vCPUs (Intel Xeon).", "PBEsol+U single point, 2 runs (8 atoms, 12 k-points, spin-polarised): 10 to 16 s each on 4 vCPUs (Intel Xeon).", "PBEsol+U search for the lowest filling of the orbitals (8 atoms, 12 k-points, spin-polarised, light settings): 51 s on 4 vCPUs (Intel Xeon).", "r²SCAN+rVV10 single point with independent-particle optics, 2 runs (8 atoms, 288 k-points, spin-polarised): 2.6 min (61 empty bands, k·p interpolation between the k-points) and 3.0 min (1 k-point for the optics, 31 empty bands) on 16 vCPUs.", "Together these used 5.2 vCPU-hours."]}}